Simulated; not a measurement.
{"fragment": "Mo(NH3)P", "formula": "MoPH3N", "face": "β-Mo₂N(001)", "about": "Part of a network of reactions for the thermal atomic layer deposition of Mo2N on itself. The slab was cut from the crystal at rev-vdW-DF2's lattice (a = 4.244, c = 7.987 Å), and is 10.3 Å thick, with its lowest 67% of atoms held and Mo and N outermost. In rev-vdW-DF2 it had the lowest surface energy of 12 endings with the film's own formula, of 8 low-index faces that aren't polar, each in its smallest cell. In rev-vdW-DF2's tests of this slab with Cl, CO and an adatom, a finer k-mesh than the energies' moved an energy of adsorption by up to 0.03 eV (1.3%), a wider cell (where the site was the same) by 0.01 eV (0.4%), and more held layers by 0.01 eV (0.6%), where the percentages are of those energies' mean size. In rev-vdW-DF2 3.5% of the bulk crystal's phonon modes are imaginary, down to 125i cm⁻¹, so it may distort, though this slab didn't. By that functional's static energies this ending would take up more N wherever the film is stable, so a lone fragment here binds to a face that would probably be partly covered. Vibrations are taken on a rigid slab, so by the reduced mass the stretch of a bond to one of its N, other than H's, can be a quarter or more too low. The film is taken to be this form of the crystal, though it may grow in another, or be amorphous.", "method": "Plane-wave PAW DFT. rev-vdW-DF2 made the structures and vibrations, from starts that learned potentials proposed, and r²SCAN+rVV10, optB88-vdW and RPBE are single points on those structures. optB88-vdW is close kin to rev-vdW-DF2, so their agreement shows little, and RPBE has no dispersion, so it binds large fragments too weakly. A star marks what is adsorbed. Each fragment is alone in its cell on a clean face, where a film that grows is crowded and rough. Energies are electronic, with no zero-point energy unless they say so. The slab is Mo72N36, with its lowest 72 atoms held, in a cell of 1.08 nm² by 27.5 Å, with a dipole correction. Its k-mesh is 2×2 shifted for structures and 3×3 shifted for energies, which are extrapolated from a Gaussian smearing of 0.2 eV. Each energy had a search for lower electronic states. rev-vdW-DF2's also tested for a magnet, and the other methods have spin only where it found one. Free molecules and solids were relaxed in rev-vdW-DF2 too, in cells and meshes of their own, and each method has one cutoff for them and the slab. Atoms count as bonded within 1.22 times the sum of their covalent radii plus 0.1 Å, and hollows of different stacking aren't told apart. Wavenumbers are with the slab held still, so by the reduced mass the stretch of a bond to one of its atoms is too low, by up to about half where that atom is much the lighter.", "search": "The learned potential PET-MAD relaxed 112 starts, which were made by docking it at random sites. It then tried 64 changes to the lowest. Another learned potential relaxed 144 more starts. DFT relaxed 3 of the proposed structures.", "known_errors": ["Against 9 binding energies of H, O and small molecules on Ru, Rh and Ir, derived from measurements, the mean absolute error was 0.33 eV (29% of the mean size) in rev-vdW-DF2, 0.49 (43%) in r²SCAN+rVV10, 0.33 (29%) in optB88-vdW and 0.29 (25%) in RPBE. In rev-vdW-DF2, all of them were too strong. RPBE's error is mostly that of NH₃ and two alkanes, which it binds too weakly or not at all. In rev-vdW-DF2, 7 differences between them of over 0.2 eV (0.61 on average) were 25% off, and 100% had the right sign. So rev-vdW-DF2 missed our pass mark (0.2 eV and 25%, with differences under 50% off and 85% right in sign). Trends between faces are barely tested. No measured case had a halogen, a precursor or a large ligand, or was on Mo or a compound.", "In all 26 whole reactions that were checked against tabulated enthalpies (of metal halides, carbonyls and RuO₄), all four methods put the way from the gaseous precursor to the film too far uphill, by a mean 1.6 to 1.9 eV a molecule (47% to 57% of the mean size). Their spread doesn't show this error, and how it's shared among the steps is unknown.", "A random 75 early fragments were searched again, about three times as hard and from another seed. In rev-vdW-DF2 that found a state over 0.1 eV lower (3% of a mean formation energy) in 6 of them, by at most 0.8 eV. The larger ones among them had had about 50 to 65 starts on PET-MAD, where later ones have 112."], "first_starts_that_became_something_else_on_PET-MAD": {"Mo(NH3)* + P*": 2, "MoP* + NH3*": 1, "Mo* + NH3* + P*": 1}, "formation_energy_eV": {"reaction": "Mo(solid) + NH3(g) + PH3(g) → Mo(NH3)P* + 1.5 H2(g)", "rev-vdW-DF2": -2.0, "r²SCAN+rVV10": -2.12, "optB88-vdW": -1.97, "RPBE": -1.07, "range": "1.05 eV, 59% of their mean size (0.15 eV without RPBE)", "signs": "agree"}, "in_rev-vdW-DF2": {"bonded": "Mo to 3 Mo and 1 N; P to 4 Mo", "bonds_to_the_slab_Å": {"Mo1–N(s)": [2.0], "Mo1–Mo(s)": [2.3, 2.85, 2.97], "P6–Mo(s)": [2.54, 2.56, 2.58, 2.65]}, "own_bonds_Å": {"Mo1–N2": 2.27, "N2–H3": 1.02, "N2–H4": 1.03, "N2–H5": 1.02, "Mo1–P6": 2.42}, "bader_charge_e": -0.11, "bader_charges_e": {"Mo1": 0.61, "N2": -1.08, "H3": 0.38, "H4": 0.39, "H5": 0.37, "P6": -0.78}, "work_function_eV": {"clean": 4.15, "with_it": 3.23}, "d_band_centre_of_the_bonded_atoms_when_clean_eV": -0.31, "largest_move_of_a_slab_atom_Å": 0.32, "wavenumbers_cm-1": "52 72 99 129 170 208 233 241 322 376 529 557 1156 1583 1589 3314 3411 3444", "poses_and_their_eV_above_it_on_the_structures_mesh": [["Mo to 3 Mo and 1 N; P to 4 Mo", 0.0], ["Mo to 3 Mo and 1 N; P to 4 Mo", 0.03]], "structure_Å": "Mo1 0.00 0.00 1.55; N2 -0.22 -1.39 3.33; H3 0.68 -1.58 3.78; H4 -0.55 -2.26 2.90; H5 -0.89 -1.12 4.06; P6 2.35 0.53 1.31; Mo(s) 0.94 -1.07 -0.26; N(s) -0.84 0.77 -0.09; Mo(s) 0.93 2.05 -0.20; Mo(s) -2.17 -0.99 -0.22; Mo(s) 3.79 1.97 -0.25; Mo(s) 3.82 -0.86 -0.25"}, "run_times": ["a search for a fragment's poses with the learned potential PET-MAD (114 atoms): 1,333 s on 16 vCPUs (Intel Xeon).", "relaxations with a learned potential, and not DFT (114 atoms): 44 s on one shared H100.", "rev-vdW-DF2 relaxation of a slab, 4 runs (108 to 114 atoms): 56 to 542 s each on 16 vCPUs (AMD EPYC, Intel Xeon).", "rev-vdW-DF2 single point on a slab, with a search for lower electronic states, 3 runs (108 to 114 atoms): 31 to 1,487 s each on 16 vCPUs (AMD EPYC, Intel Xeon).", "r²SCAN+rVV10 single point on a slab, with a search for lower electronic states, 2 runs (108 to 114 atoms): 215 to 227 s each on 16 vCPUs (AMD EPYC).", "optB88-vdW single point on a slab, with a search for lower electronic states, 2 runs (108 to 114 atoms): 85 to 95 s each on 16 vCPUs (AMD EPYC, Intel Xeon).", "RPBE single point on a slab, with a search for lower electronic states, 2 runs (108 to 114 atoms): 122 to 237 s each on 16 vCPUs (Intel Xeon).", "rev-vdW-DF2 force constants of an adsorbate by finite differences in the DFT code (114 atoms): 2,000 s on 16 vCPUs (Intel Xeon)."]}